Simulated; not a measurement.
{"formula": "C11H13N5O4S", "space_group": "P-1", "property": "orbital make-up of the electronic states", "method": {"name": "r²SCAN+rVV10, with Löwdin's projections of the states", "program": "our DFT code", "known_error": "In our tests on 61 crystals, our DFT code and VASP agreed within 0.05 eV on a centre and 1 point on a share nine times in ten, but another choice of orbitals often changes a share by 10 to 60% of itself, and typically moves a centre by 0.1 eV, or by 0.3 for an early metal's d and 0.7 for a metal's p."}, "notes": ["Our DFT code projects the states on free atoms' orbitals, made orthogonal by Löwdin's method, and our own script averages over energy, so counts and shares are approximate.", "A shell's centre is the mean energy of the middle 80% of its filled states, over all its element's atoms, and its marks are the means around their 10% and 90% points. Its count includes its share of the bonds, so a formally empty shell has one too.", "Energies are from the valence-band top, and states are counted down to −12 eV. A shell may have gaps between its marks, so its centre is a mean and needn't be a level. Weight in a distant band can pull a mark far out, and the centre too.", "The shares of the highest filled and the lowest empty state are means over any states that are degenerate with them. Those within 0.3 eV can differ, since a flatter band nearby can outweigh that state.", "The rest of the states lies in shells that aren't named, such as most elements' outer s, or in no orbital, as between the atoms.", "The remaining notes are on the crystal's structure and ground state.", "In a crystal of molecules, the gap in r²SCAN+rVV10 was typically 35 to 45% narrower than by G₀W₀ in our tests."], "caution": "Some of these results are doubtful; see the notes after them.", "values": {"filled_shells": {"C 2p": {"electrons_per_atom": 2.5, "centre_eV": -5.78, "lower_mark_eV": -9.9, "upper_mark_eV": -2.0}, "H 1s": {"electrons_per_atom": 0.6, "centre_eV": -6.34, "lower_mark_eV": -10.2, "upper_mark_eV": -3.5}, "O 2p": {"electrons_per_atom": 4.4, "centre_eV": -4.85, "lower_mark_eV": -8.4, "upper_mark_eV": -2.5}, "N 2p": {"electrons_per_atom": 3.7, "centre_eV": -4.82, "lower_mark_eV": -9.8, "upper_mark_eV": -1.7}, "S 3p": {"electrons_per_atom": 1.5, "centre_eV": -7.91, "lower_mark_eV": -10.5, "upper_mark_eV": -4.8}}, "shares_within_0.3_eV_of_the_valence_band_top_percent": {"C 2p": 56, "N 2p": 38, "O 2p": 2, "S 3p": 1, "the rest": 3}, "shares_within_0.3_eV_of_the_conduction_band_bottom_percent": {"C 2p": 56, "N 2p": 24, "O 2p": 6, "S 3p": 4, "H 1s": 1, "the rest": 8}, "shares_of_the_highest_filled_state_percent": {"C 2p": 57, "N 2p": 38, "O 2p": 2, "S 3p": 1, "the rest": 3}, "shares_of_the_lowest_empty_state_percent": {"C 2p": 54, "N 2p": 27, "O 2p": 6, "S 3p": 5, "H 1s": 1, "the rest": 7}}, "structure": {"cell": {"a": 8.064, "b": 8.334, "c": 10.539, "alpha": 96.35, "beta": 105.13, "gamma": 108.11}, "sites": [["C", "2i", 0.0154, 0.2741, 0.4879], ["C", "2i", 0.0267, 0.1745, 0.8921], ["C", "2i", 0.0574, 0.9895, 0.1917], ["C", "2i", 0.0715, 0.7543, 0.0416], ["C", "2i", 0.2074, 0.4231, 0.6894], ["C", "2i", 0.2398, 0.08, 0.2121], ["C", "2i", 0.2406, 0.973, 0.5305], ["C", "2i", 0.2546, 0.8444, 0.0628], ["C", "2i", 0.253, 0.5085, 0.5037], ["C", "2i", 0.3023, 0.5967, 0.3071], ["C", "2i", 0.3433, 0.0086, 0.1501], ["H", "2i", 0.0036, 0.6297, 0.973], ["H", "2i", 0.0213, 0.9559, 0.7595], ["H", "2i", 0.1546, 0.0246, 0.4619], ["H", "2i", 0.1712, 0.6147, 0.2708], ["H", "2i", 0.3065, 0.9081, 0.4751], ["H", "2i", 0.3067, 0.2071, 0.2773], ["H", "2i", 0.2927, 0.4694, 0.2615], ["H", "2i", 0.3328, 0.7903, 0.0131], ["H", "2i", 0.3414, 0.0736, 0.6141], ["H", "2i", 0.3849, 0.5477, 0.8725], ["H", "2i", 0.4096, 0.6955, 0.2854], ["H", "2i", 0.3969, 0.9661, 0.8491], ["H", "2i", 0.4154, 0.7924, 0.7553], ["O", "2i", 0.1324, 0.8538, 0.5923], ["O", "2i", 0.3296, 0.1777, 0.8509], ["O", "2i", 0.3481, 0.3838, 0.0483], ["O", "2i", 0.3576, 0.6212, 0.4519], ["N", "2i", 0.0586, 0.2861, 0.6199], ["N", "2i", 0.1067, 0.3793, 0.4224], ["N", "2i", 0.2596, 0.4514, 0.8277], ["N", "2i", 0.3101, 0.5399, 0.6381], ["N", "2i", 0.4769, 0.9012, 0.8285], ["S", "2i", 0.2527, 0.2884, 0.9117]], "relaxed_in": "r²SCAN+rVV10", "starting_structure": "a measured one from the Crystallography Open Database"}, "ground_state": {"method": "r²SCAN+rVV10", "program": "our DFT code", "energy_above_hull_meV_per_atom": 229, "magnetic_order": "none"}, "notes_on_the_results": {"notes": ["What a shell has below the lowest energy that is counted, as in the 2s bands of N, O and F, is left out, so its count can be short. That limit may run through a band here, so the marks and centres of H 1s and S 3p may depend on it."]}, "run_times": {"this_property": ["Our DFT code, r²SCAN+rVV10 single point with density of states (68 atoms, 48 k-points, 336-point k-mesh for the density of states): 3.0 min on 16 vCPUs (AMD EPYC)."]}}